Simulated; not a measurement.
{"formula": "LiCoPO4", "space_group": "C2/c", "property": "lattice thermal conductivity", "of": {"temperature_K": 600}, "method": {"name": "the phonons' Boltzmann equation with three-phonon, four-phonon and isotope scattering but none by spins, and wave-like tunnelling between branches, on forces from r²SCAN+U", "program": "The DFT code, phono3py 4.13 and FourPhonon 1.3, with our own scripts for the force constants", "known_error": "In our test of r²SCAN near 300 K on 7 crystals with such strongly damped phonons, it was typically a factor of 1.4 from the measured value, and mostly too low. None of those was a metal or a magnet, or held hydrogen."}, "notes": ["Those differ slightly, which adds to the error of any difference between the runs, and can by itself fail a check.", "The crystal is taken as perfectly ordered, and any mixing of its elements on one kind of site, as in a solid solution, would usually lower the conductivity, and greatly if their masses differ widely.", "The conductivity is a mean over directions, for the perfect lattice as it is at 0 K, whether or not that survives to this temperature.", "The force constants were fitted to the forces in 50 randomly displaced supercells, with Born charges found by perturbation theory with PBEsol+U, on the crystal as relaxed in that, with a U of 3.32 eV on Co.", "The forces are those of the antiferromagnetic state that was calculated, at 0 K. Heat that the spins carry is left out, and so is their scattering of phonons. That scattering would lower the lattice's part, above all where the spins are disordered. In our test at 300 K, MnF₂, MnO and MnTe, and NiO and Fe₂O₃ with a U, came out at 0.7 to 1.4 times their measured conductivities, but Cr₂O₃ at 3.4 times.", "The strongest bonds set the cubic forces' share, which says little of a loosely held atom.", "The carriers' medians are weighted by the heat that each mode carries, and that of the free path needn't be the product of the other two. These medians follow whichever modes still carry the heat, so more scattering can raise them.", "Branches are counted from the lowest at each wavevector.", "The phonons' mesh has 630 wavevectors, and a listed mode's share of the heat is that of all its equivalent wavevectors together. The modes nearest Γ also stand for the longer waves that the mesh misses, so their shares, and those of the lowest frequencies, depend on the mesh.", "Tunnelling between branches is in the conductivity, and is left out of the shares of the heat and of the medians.", "An element's sites are numbered in the order in which the structure lists them.", "The heat capacity and the diffusivity too are the vibrations' alone.", "Wavevectors q are in the reciprocal axes of the conventional cell.", "The remaining notes are on the crystal's structure and ground state.", "In our tests on oxides, the gap in r²SCAN with a U missed measured ones by 0.5 eV on average, and was about as often too wide as too narrow.", "r²SCAN+U can choose the wrong magnetic order, or give one to a crystal that really has none.", "With a U, an order of the d orbitals can distort a crystal far more than it really does."], "caution": "Some of these results are doubtful; see the notes after them.", "values": {"conductivity_W_per_m_K": 3.8, "conductivity_by_axis_W_per_m_K": {"a": 3.8, "b": 3.7, "c": 3.9}, "isotopically_pure_conductivity_W_per_m_K": 3.8, "conductivity_in_100_nm_grains_W_per_m_K": 3.3, "conductivity_by_axis_within_one_100_nm_grain_W_per_m_K": {"a": 3.4, "b": 3.1, "c": 3.4}, "frequency_below_which_heat_is_carried_in_100_nm_grains_cm-1": {"50%": 102, "90%": 310}, "percent_of_heat_by_the_lowest_three_branches_in_100_nm_grains": 70, "lattice_thermal_diffusivity_mm2_per_s": 1.0, "isochoric_heat_capacity_MJ_per_m3_K": 3.71, "heat_carriers": {"median_free_path_nm": 10, "median_speed_km_per_s": 3.6, "median_lifetime_ps": 2.6, "percent_of_heat_capacity_that_carries_half_the_heat": 1.0}, "frequency_below_which_heat_is_carried_cm-1": {"50%": 93, "90%": 271}, "percent_of_heat_by_frequency_cm-1": {"0 to 100": 55, "100 to 200": 30, "200 to 300": 6, "300 to 400": 2, "400 to 500": 1, "500 to 600": 1, "600 to 700": 0, "700 to 800": 0, "800 to 900": 0, "900 to 1000": 3, "over 1000": 2}, "percent_of_heat_by_branch": {"1": 24, "2": 30, "3": 21, "4": 4, "5": 3, "6": 1, "7 to 42": 18}, "modes_that_carry_the_most_heat": [{"branch": 3, "at": "q = (0, 1/5, 0)", "equivalent_wavevectors": 2, "frequency_cm-1": 63, "speed_km_per_s": 7.5, "lifetime_ps": 8.8, "percent_of_heat": 3.1}, {"branch": 3, "at": "q = (0, 1/5, 1/7)", "equivalent_wavevectors": 4, "frequency_cm-1": 83, "speed_km_per_s": 7.0, "lifetime_ps": 4.9, "percent_of_heat": 2.4}, {"branch": 3, "at": "q = (1/9, 1/5, 0)", "equivalent_wavevectors": 4, "frequency_cm-1": 75, "speed_km_per_s": 6.6, "lifetime_ps": 5.5, "percent_of_heat": 2.3}, {"branch": 2, "at": "q = (0, 0, 1/7)", "equivalent_wavevectors": 2, "frequency_cm-1": 32, "speed_km_per_s": 4.2, "lifetime_ps": 21, "percent_of_heat": 2.1}, {"branch": 2, "at": "q = (0, 1/5, 0)", "equivalent_wavevectors": 2, "frequency_cm-1": 33, "speed_km_per_s": 4.1, "lifetime_ps": 18, "percent_of_heat": 1.9}, {"branch": 2, "at": "q = (0, 1/5, 1/7)", "equivalent_wavevectors": 4, "frequency_cm-1": 45, "speed_km_per_s": 4.0, "lifetime_ps": 11, "percent_of_heat": 1.8}, {"branch": 3, "at": "q = (1/9, 0, 0)", "equivalent_wavevectors": 2, "frequency_cm-1": 53, "speed_km_per_s": 7.6, "lifetime_ps": 6.0, "percent_of_heat": 1.7}, {"branch": 2, "at": "q = (1/9, 0, 0)", "equivalent_wavevectors": 2, "frequency_cm-1": 23, "speed_km_per_s": 3.4, "lifetime_ps": 26, "percent_of_heat": 1.5}], "heat_capacity_weighted_anharmonic_linewidth_percent_of_frequency": 7.6, "that_linewidth_without_four_phonon_scattering_percent": 5.0, "cubic_forces_at_classical_thermal_displacements_percent_of_harmonic": 20, "four_phonon_percent_of_heat_carrying_phonons_scattering": 14, "tunnelling_percent_of_conductivity": 17}, "structure": {"cell": {"a": 5.447, "b": 8.168, "c": 6.18, "beta": 90.32}, "sites": [["Li", "4e", 0, 0.3293, 0.25], ["Co", "4a", 0, 0, 0], ["P", "4e", 0, 0.6483, 0.25], ["O", "8f", 0, 0.2469, 0.5459], ["O", "8f", 0.228, 0.4681, 0.7507]], "relaxed_in": "r²SCAN+U (U = 2.3 eV on Co)", "starting_structure": "a calculated one from the Materials Cloud three-dimensional crystals database, as copied in the data set Massive Atomic Diversity"}, "ground_state": {"method": "r²SCAN+U", "program": "dft", "energy_above_hull_meV_per_atom": 0, "magnetic_order": "antiferromagnetic"}, "notes_on_the_results": {"notes": ["The conductivity would be 16% higher without four-phonon scattering, and 1% higher in the relaxation-time approximation.", "Our own correction for the longest sound waves, which phono3py's mesh samples poorly, gives 11% of the conductivity.", "The grains' walls are taken to scatter every phonon. The conductivity in grains includes 0.66 W/(m K) of tunnelling, which was calculated again with the walls' scattering added to the modes' widths. The values by axis within one grain include tunnelling.", "Tunnelling isn't calculated again for the mean values without four-phonon scattering and with one isotope of each element, but is held at 0.66 W/(m K).", "By the fitted force constants, the lowest optical mode at Γ is 143 cm⁻¹, moving the atoms mostly along c, with 58% of its kinetic energy on O (56% on O1), 30% on P and 13% on Li; and the lowest mode of the waves that double the cell, at q = (0, 0, 1/2), is 92 cm⁻¹, moving the atoms mostly along a, with 49% of its kinetic energy on Co, 32% on O (22% on O2 and 10% on O1) and 14% on P. A mode can be low because its atoms are heavy, so these shares needn't show which atom is held most loosely.", "At 600 K its phonons are strongly damped. Heat then also shifts their frequencies, which is left out, and can change the value by a third or more.", "A separate calculation of its harmonic spectrum, by frozen waves, found no imaginary mode at its own wavevectors.", "The remaining notes are on the crystal's structure and ground state.", "The crystal's structure is within 0.1 Å of space group Cmcm.", "The crystal's relaxation began in space group Cmcm with 14 atoms in the primitive cell, and didn't keep that symmetry."]}, "run_times": {"this_property": ["Drawing of randomly displaced supercells: 3 s on 4 vCPUs (AMD EPYC).", "r²SCAN+U single point, 5 runs (spin-polarised): from 99 s (84 atoms, 2×2×2 k-mesh) to 5.3 min (84 atoms, 12 k-points) on 16 vCPUs (AMD EPYC), summing to 16 min.", "r²SCAN+U single point, with its SCF unconverged, 9 runs (spin-polarised): from 13 min (140 atoms, 4 k-points) to 29 min (140 atoms, 6 k-points) on 16 vCPUs (AMD EPYC), summing to 2.5 h.", "r²SCAN+U single point, 10 runs (spin-polarised): from 12 min (84 atoms, 2×2×2 k-mesh) to 43 min (112 atoms, 2×2×2 k-mesh) on 32 vCPUs, summing to 5.3 h.", "r²SCAN+U single point, 5 runs (spin-polarised): from 26 min to 33 min (both of those: 112 atoms, 4 k-points) on 16 vCPUs (AMD EPYC), summing to 2.4 h.", "r²SCAN+U single point, 34 runs (spin-polarised): from 56 s (140 atoms, 2 k-points) to 10 min (140 atoms, 2×2×2 k-mesh) on 16 vCPUs (AMD EPYC), summing to 1.9 h.", "PBEsol+U single point, 2 runs (28 atoms, 36 k-points, spin-polarised): 23 to 26 s each on 4 vCPUs (AMD EPYC).", "PBEsol+U search for the lowest filling of the orbitals (28 atoms, 12 k-points, spin-polarised, light settings): 2.4 min on 4 vCPUs (AMD EPYC).", "PBEsol+U relaxation, 2 runs (28 atoms, spin-polarised): 25 s (36 k-points, 8 steps) and 30 s (144 k-points, 2 steps) on 16 vCPUs (AMD EPYC).", "PBEsol+U single point with band energies, 2 runs (28 atoms, 144 k-points, spin-polarised): 16 s (bands at 5 k-points) and 27 s (bands at 98 k-points) on 16 vCPUs (AMD EPYC).", "PBEsol+U DFPT permittivity and Born charges with their ground state (28 atoms, 60 k-points, 96-point k-mesh for the field's response in a reduced basis, spin-polarised): 4.1 min on 16 vCPUs (AMD EPYC).", "phono3py and FourPhonon, phonon Boltzmann transport with three-phonon scattering and randomly sampled four-phonon processes, after a fit of force constants to given forces (14 atoms, 630 three-phonon q-points): 7.9 min on 16 vCPUs (AMD EPYC).", "Together these used 286 vCPU-hours."]}}